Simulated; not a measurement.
{"series": "Au adatoms at steps of Co", "what_changes": "the step", "about": "These values are gathered from the members' own records, and the series may have further members that aren't given here. A pair of members is compared in the methods that have both. The methods disagree on it if two put it in opposite orders, each by more than any stated margin, and it's otherwise too close to tell if one is within that margin. Signs are counted likewise. A percentage is null where the mean size is within the margin. Agreement between methods doesn't show that they're right.", "quantities": [{"quantity": "barrier for hopping along the step's foot, in eV", "methods_and_checks": ["Plane-wave PAW in the DFT code. Sites and paths were searched on a learned potential that was corrected to each member's first method, and were converged in every semilocal one, while any hybrid's values are single points. The steps lie only four to six rows apart, and wider terraces weren't tried. That, the slab's thinness and its k-mesh can each move a small value by a large part of itself. A barrier for hopping is the highest saddle on the lowest route that was found from the adatom's lowest site to a copy of it, less that site's energy. Against 5 measured barriers along steps, r²SCAN+rVV10's median error is 35% (0.27 eV), and against 10 measured Ehrlich–Schwoebel barriers it is 0.15 eV (120% of their mean size), with 0.68 eV the worst. PBEsol's are 39% and 136%, and RPBE's 30% and 98%. Always guessing the median measured value would err by 18% and 0.05 eV (44%), so both miss our marks. It was noticed afterwards that one measured descent probably counts from a trap at the step's brink. Counted so, r²SCAN+rVV10's median error falls to 0.10 eV (85%), which still misses. Real steps have kinks, at which descent can be easier."], "members": [{"member": "a B step (with a triangular microfacet) of Co(0001)", "note": "Its own record lists a doubt.", "RPBE": 0.352, "r²SCAN+rVV10": 0.34}, {"member": "a B step (with a triangular microfacet) of fcc Co(111)", "note": "Its own record lists a doubt.", "RPBE": 0.337, "r²SCAN+rVV10": 0.311}, {"member": "a close-packed step of fcc Co(100)", "RPBE": 0.161, "r²SCAN+rVV10": 0.185}, {"member": "an A step (with a square microfacet) of Co(0001)", "RPBE": 0.233, "r²SCAN+rVV10": 0.287}, {"member": "an A step (with a square microfacet) of fcc Co(111)", "RPBE": 0.216, "r²SCAN+rVV10": 0.249}], "agreement": {"margin": 0.02, "r²SCAN+rVV10 against RPBE": {"on_each_member's_sign": {"agree": 5, "disagree": 0}, "on_each_pair's_order": {"agree": 8, "disagree": 0, "too_close_to_tell": 2}, "mean_difference": 0.0146, "mean_absolute_difference_as_percent_of_the_mean_size": 11.5, "mean_absolute_difference_in_changes_between_members_as_percent_of_their_mean_size": 40.8}}}, {"quantity": "Ehrlich–Schwoebel barrier, by a hop, in eV", "methods_and_checks": ["Plane-wave PAW in the DFT code. Sites and paths were searched on a learned potential that was corrected to each member's first method, and were converged in every semilocal one, while any hybrid's values are single points. The steps lie only four to six rows apart, and wider terraces weren't tried. That, the slab's thinness and its k-mesh can each move a small value by a large part of itself. An Ehrlich–Schwoebel barrier is the descent's saddle less that of the terrace's hop. Against 5 measured barriers along steps, r²SCAN+rVV10's median error is 35% (0.27 eV), and against 10 measured Ehrlich–Schwoebel barriers it is 0.15 eV (120% of their mean size), with 0.68 eV the worst. PBEsol's are 39% and 136%, and RPBE's 30% and 98%. Always guessing the median measured value would err by 18% and 0.05 eV (44%), so both miss our marks. It was noticed afterwards that one measured descent probably counts from a trap at the step's brink. Counted so, r²SCAN+rVV10's median error falls to 0.10 eV (85%), which still misses. Real steps have kinks, at which descent can be easier."], "members": [{"member": "a B step (with a triangular microfacet) of Co(0001)", "note": "Its own record lists a doubt.", "RPBE": 0.135, "r²SCAN+rVV10": 0.188}, {"member": "a B step (with a triangular microfacet) of fcc Co(111)", "note": "Its own record lists a doubt.", "RPBE": 0.145, "r²SCAN+rVV10": 0.185}, {"member": "a close-packed step of fcc Co(100)", "RPBE": 0.1, "r²SCAN+rVV10": 0.12}, {"member": "an A step (with a square microfacet) of Co(0001)", "RPBE": 0.105, "r²SCAN+rVV10": 0.319}, {"member": "an A step (with a square microfacet) of fcc Co(111)", "RPBE": 0.14, "r²SCAN+rVV10": 0.364}], "agreement": {"margin": 0.02, "r²SCAN+rVV10 against RPBE": {"on_each_member's_sign": {"agree": 5, "disagree": 0}, "on_each_pair's_order": {"agree": 4, "disagree": 2, "too_close_to_tell": 4}, "mean_difference": 0.11, "mean_absolute_difference_as_percent_of_the_mean_size": 88.2, "mean_absolute_difference_in_changes_between_members_as_percent_of_their_mean_size": 465.6}}}, {"quantity": "Ehrlich–Schwoebel barrier, by exchange, in eV", "methods_and_checks": ["Plane-wave PAW in the DFT code. Sites and paths were searched on a learned potential that was corrected to each member's first method, and were converged in every semilocal one, while any hybrid's values are single points. The steps lie only four to six rows apart, and wider terraces weren't tried. That, the slab's thinness and its k-mesh can each move a small value by a large part of itself. An Ehrlich–Schwoebel barrier is the descent's saddle less that of the terrace's hop. Against 5 measured barriers along steps, r²SCAN+rVV10's median error is 35% (0.27 eV), and against 10 measured Ehrlich–Schwoebel barriers it is 0.15 eV (120% of their mean size), with 0.68 eV the worst. PBEsol's are 39% and 136%, and RPBE's 30% and 98%. Always guessing the median measured value would err by 18% and 0.05 eV (44%), so both miss our marks. It was noticed afterwards that one measured descent probably counts from a trap at the step's brink. Counted so, r²SCAN+rVV10's median error falls to 0.10 eV (85%), which still misses. Real steps have kinks, at which descent can be easier."], "members": [{"member": "a B step (with a triangular microfacet) of Co(0001)", "note": "Its own record lists a doubt.", "RPBE": 0.345, "r²SCAN+rVV10": -0.042}, {"member": "a B step (with a triangular microfacet) of fcc Co(111)", "note": "Its own record lists a doubt.", "RPBE": 0.299, "r²SCAN+rVV10": -0.003}, {"member": "a close-packed step of fcc Co(100)", "RPBE": 0.59, "r²SCAN+rVV10": 0.372}, {"member": "an A step (with a square microfacet) of Co(0001)", "RPBE": 0.391, "r²SCAN+rVV10": 0.11}, {"member": "an A step (with a square microfacet) of fcc Co(111)", "RPBE": 0.33, "r²SCAN+rVV10": 0.207}], "agreement": {"margin": 0.02, "r²SCAN+rVV10 against RPBE": {"on_each_member's_sign": {"agree": 3, "disagree": 1, "too_close_to_tell": 1}, "on_each_pair's_order": {"agree": 7, "disagree": 2, "too_close_to_tell": 1}, "mean_difference": -0.262, "mean_absolute_difference_as_percent_of_the_mean_size": 67.1, "mean_absolute_difference_in_changes_between_members_as_percent_of_their_mean_size": 95.2}}}, {"quantity": "energy at the step's foot, from the terrace, in eV", "methods_and_checks": ["Plane-wave PAW in the DFT code. Sites and paths were searched on a learned potential that was corrected to each member's first method, and were converged in every semilocal one, while any hybrid's values are single points. The steps lie only four to six rows apart, and wider terraces weren't tried. That, the slab's thinness and its k-mesh can each move a small value by a large part of itself. It is negative where the step's foot binds the adatom more strongly than the terrace does. It wasn't checked against measurements."], "members": [{"member": "a B step (with a triangular microfacet) of Co(0001)", "note": "Its own record lists a doubt.", "RPBE": -0.347, "r²SCAN+rVV10": -0.534}, {"member": "a B step (with a triangular microfacet) of fcc Co(111)", "note": "Its own record lists a doubt.", "RPBE": -0.32, "r²SCAN+rVV10": -0.518}, {"member": "a close-packed step of fcc Co(100)", "RPBE": -0.181, "r²SCAN+rVV10": -0.479}, {"member": "an A step (with a square microfacet) of Co(0001)", "RPBE": -0.443, "r²SCAN+rVV10": -0.574}, {"member": "an A step (with a square microfacet) of fcc Co(111)", "RPBE": -0.44, "r²SCAN+rVV10": -0.531}], "agreement": {"margin": 0.02, "r²SCAN+rVV10 against RPBE": {"on_each_member's_sign": {"agree": 5, "disagree": 0}, "on_each_pair's_order": {"agree": 6, "disagree": 0, "too_close_to_tell": 4}, "mean_difference": -0.181, "mean_absolute_difference_as_percent_of_the_mean_size": 52.3, "mean_absolute_difference_in_changes_between_members_as_percent_of_their_mean_size": 74.7}}}, {"quantity": "adsorption energy at the step's foot, in eV", "methods_and_checks": ["Plane-wave PAW in the DFT code. Sites and paths were searched on a learned potential that was corrected to each member's first method, and were converged in every semilocal one, while any hybrid's values are single points. The steps lie only four to six rows apart, and wider terraces weren't tried. That, the slab's thinness and its k-mesh can each move a small value by a large part of itself. An adsorption energy is from the clean slab and the free atom, and is negative where the atom binds. Against 26 measured adsorption energies of metal atoms, nearly all on metals, r²SCAN+rVV10's median error is 26% (0.53 eV; always guessing the measured median gives 15%), and it binds too strongly in 21. That misses our mark of 10%."], "members": [{"member": "a B step (with a triangular microfacet) of Co(0001)", "note": "Its own record lists a doubt.", "RPBE": -2.951, "r²SCAN+rVV10": -4.146}, {"member": "a B step (with a triangular microfacet) of fcc Co(111)", "note": "Its own record lists a doubt.", "RPBE": -2.926, "r²SCAN+rVV10": -4.187}, {"member": "a close-packed step of fcc Co(100)", "RPBE": -3.04, "r²SCAN+rVV10": -4.195}, {"member": "an A step (with a square microfacet) of Co(0001)", "RPBE": -3.046, "r²SCAN+rVV10": -4.205}, {"member": "an A step (with a square microfacet) of fcc Co(111)", "RPBE": -3.062, "r²SCAN+rVV10": -4.156}], "agreement": {"margin": 0.02, "r²SCAN+rVV10 against RPBE": {"on_each_member's_sign": {"agree": 5, "disagree": 0}, "on_each_pair's_order": {"agree": 2, "disagree": 3, "too_close_to_tell": 5}, "mean_difference": -1.17, "mean_absolute_difference_as_percent_of_the_mean_size": 39.0, "mean_absolute_difference_in_changes_between_members_as_percent_of_their_mean_size": 101.9}}}]}